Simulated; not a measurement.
{"material": "Al₀.₈₁₂₅Ga₀.₁₈₇₅N/In₀.₁₈₇₅Ga₀.₈₁₂₅N on GaN(0001)", "family": "junctions of wurtzite nitrides and oxides", "design": {"substrate": "GaN", "face": "0001", "first": "Al0.8125Ga0.1875N", "second": "In0.1875Ga0.8125N"}, "junction": "Al₀.₈₁₂₅Ga₀.₁₈₇₅N/In₀.₁₈₇₅Ga₀.₈₁₂₅N on GaN(0001)", "substrate": "GaN", "face": "0001", "method": "VASP 6.6.1, with our DFT code for larger cells. Each layer is strained to the substrate's lattice and relaxed in r²SCAN+rVV10. Its band edges are HSE06's, plus the shift that spin–orbit coupling gives the valence edge in r²SCAN. In the second layer, the runs without and with the coupling were repeated with a tighter solver, and the shift is from those. A superlattice of the two, relaxed in r²SCAN, lines them up. An alloy's conduction edge is the centre of its lowest unfolded valley. For the second layer, our DFT code then relaxed the small cell and several random ones of 256 atoms in r²SCAN+rVV10, under the same strain, and calculated their levels in HSE06. The random cells' mean edges take the place of the small cell's. They are lined up with that cell by the mean potential at their atoms. The two programs' energies are matched at the small cell's highest filled and lowest empty levels, and our DFT code's unfolded weights are scaled to match VASP's in the small cell. The superlattice, the spin–orbit shift and the structures that are shown are the small cell's.", "check_against_measurements": {"summary": "Against ten measured wurtzite junctions, all with GaN or ZnO as one side, changes in the barrier for holes were worse than predicting none. That comes from ScAlN on GaN, which missed a second-hand value (Jin et al., 2020, as quoted by Lonergan et al., 2026) by 0.79 eV. Our DFT code gives the same barrier within 0.01, and the cause is unchecked. Scandium was left out of these rules after that was seen. The other nine missed by 0.07 on average, where their measured barriers average only 0.11 and none is over 0.25, so they miss the bar too. Of four barriers for electrons, two came out at about half the measured value, and one at over twice it. Larger barriers are unchecked, and the gaps weren't scored.", "properties": {"barrier for electrons": {"bar": "missed, with only four measured junctions against the six needed, which were 0.18 eV off on barriers that average 0.33", "least_change_taken_as_resolved": "0.35 eV"}, "barrier for holes": {"bar": "missed, with an error in a change of 0.25 eV, or 0.09 without one junction with scandium, where predicting no change has 0.17 and the bar is half of that", "least_change_taken_as_resolved": "0.35 eV"}}, "failed": {"barrier for holes, counting one junction with scandium, which was then left out of the family": "an error in a change of 0.25 eV, against a bar of 0.09 and 0.17 for predicting no change"}}, "limits": "The atoms are at rest and the interfaces abrupt. Each layer is taken as coherent and uniform, whether or not it could be grown so. This method's gaps are mostly too small, by up to about 0.3 eV in cubic III–V compounds, 0.5 in cubic II–VI ones and 0.9 in ZnO, so it can close a narrow gap that is really open. On this polar face the layers' polarisation gives them fields. The barriers are the steps at the interfaces, without those. In the second layer, the small cell lines indium up in a chain, which tends to lift and split its top valence levels. That is why the edges are from larger cells. The splitting and the structures that are shown, the superlattice's too, have the chain, and aren't the random alloy's. The random cells' standard errors are only from the scatter between them, and their edges aren't known to have converged with their size. The alloy of the first layer has only its small cell. An alloy's small cell can split its top valence bands without any strain, which lifts its valence edge. The small cell also mixes the valleys, so the conduction edge can lie 0.3 eV or more above the cell's lowest level, and is then uncertain by about 0.1. The line-up is the mean over two cuts of the alloy's cell, of which the first is shown. The check against measurements was made without the larger cells or the tighter solver, so it doesn't test those steps.", "definition": "A barrier is the step in energy that a carrier meets in passing from the first layer into the second, as the mean of the superlattice's two interfaces. For electrons it is the second layer's conduction edge less the first's, and for holes the first layer's valence edge less the second's.", "barriers_eV": {"HSE06": {"electrons": -1.547, "holes": -0.606}, "HSE06 with spin–orbit coupling": {"electrons": -1.547, "holes": -0.605}}, "alignment_as_calculated": "of type I, with both carriers in the second layer", "fields_along_0001_in_the_superlattices_layers_MV_per_cm": [7.5, -6.0], "first_layer": {"material": "Al0.8125Ga0.1875N", "cell": "one special quasirandom structure of 32 atoms", "unstrained_a_by_Vegards_law_A": 3.117, "mean_strain_in_plane_percent": 2.09, "strain_along_growth_axis_percent": -1.05, "mean_tensile_stress_in_plane_GPa": 9.5, "mean_bond_lengths_A": {"Al–N": 1.911, "Ga–N": 1.961}, "band_gap_eV": {"HSE06": 4.669, "HSE06 with spin–orbit coupling": 4.669}, "HSE06_valleys_above_conduction_edge_eV": {"Γ": [0.0], "U": [1.28, 1.28, 1.28], "K": [1.68], "M": [1.86, 1.84, 1.84]}, "r2SCAN_splitting_of_top_two_valence_bands_by_strain_and_the_cells_low_symmetry_eV": 0.311, "structure_before_relaxing": {"cell_A": [[6.364, 0.0, 0.0], [-3.182, 5.511, 0.0], [0.0, 0.0, 9.897]], "symbols": ["Al", "N", "Al", "N", "Al", "N", "Al", "N", "Al", "N", "Al", "N", "Al", "N", "Ga", "N", "Ga", "N", "Al", "N", "Al", "N", "Al", "N", "Ga", "N", "Al", "N", "Al", "N", "Al", "N"], "positions_A": [[0.0, 1.837, 1.237], [0.0, 1.837, 3.093], [1.591, 0.919, 3.711], [1.591, 0.919, 0.619], [0.0, 1.837, 6.185], [0.0, 1.837, 8.041], [1.591, 0.919, 8.66], [1.591, 0.919, 5.567], [-1.591, 4.593, 1.237], [-1.591, 4.593, 3.093], [0.0, 3.674, 3.711], [0.0, 3.674, 0.619], [-1.591, 4.593, 6.185], [-1.591, 4.593, 8.041], [0.0, 3.674, 8.66], [0.0, 3.674, 5.567], [3.182, 1.837, 1.237], [3.182, 1.837, 3.093], [4.773, 0.919, 3.711], [4.773, 0.919, 0.619], [3.182, 1.837, 6.185], [3.182, 1.837, 8.041], [4.773, 0.919, 8.66], [4.773, 0.919, 5.567], [1.591, 4.593, 1.237], [1.591, 4.593, 3.093], [3.182, 3.674, 3.711], [3.182, 3.674, 0.619], [1.591, 4.593, 6.185], [1.591, 4.593, 8.041], [3.182, 3.674, 8.66], [3.182, 3.674, 5.567]]}, "structure_after_relaxing": {"cell_A": [[6.364, 0.0, 0.0], [-3.182, 5.511, 0.0], [0.0, 0.0, 9.915]], "symbols": ["Al", "N", "Al", "N", "Al", "N", "Al", "N", "Al", "N", "Al", "N", "Al", "N", "Ga", "N", "Ga", "N", "Al", "N", "Al", "N", "Al", "N", "Ga", "N", "Al", "N", "Al", "N", "Al", "N"], "positions_A": [[0.001, 1.831, 1.225], [-0.001, 1.833, 3.133], [1.588, 0.917, 3.703], [1.556, 0.898, 0.632], [0.002, 1.836, 6.159], [0.003, 1.798, 8.053], [1.588, 0.917, 8.637], [1.591, 0.918, 5.602], [-1.595, 4.597, 1.225], [-1.595, 4.594, 3.133], [-0.005, 3.671, 3.698], [-0.034, 3.655, 0.688], [-1.592, 4.595, 6.159], [-1.624, 4.615, 8.053], [-0.003, 3.673, 8.639], [-0.003, 3.672, 5.603], [3.183, 1.838, 1.214], [3.183, 1.838, 3.181], [4.776, 0.922, 3.715], [4.809, 0.94, 0.608], [3.18, 1.836, 6.167], [3.178, 1.835, 8.076], [4.775, 0.92, 8.623], [4.773, 0.922, 5.612], [1.598, 4.597, 1.225], [1.594, 4.595, 3.19], [3.187, 3.675, 3.715], [3.218, 3.695, 0.608], [1.591, 4.593, 6.155], [1.622, 4.611, 8.055], [3.184, 3.675, 8.623], [3.185, 3.672, 5.612]]}}, "second_layer": {"material": "In0.1875Ga0.8125N", "cell": "one special quasirandom structure of 32 atoms, and 6 random cells of 256 for its edges", "unstrained_a_by_Vegards_law_A": 3.25, "mean_strain_in_plane_percent": -2.09, "strain_along_growth_axis_percent": 1.33, "mean_tensile_stress_in_plane_GPa": -8.6, "mean_bond_lengths_A": {"Ga–N": 1.942, "In–N": 2.092}, "band_gap_eV": {"HSE06": 2.515, "HSE06 with spin–orbit coupling": 2.517}, "standard_errors_of_the_random_cells_mean_eV": {"valence_edge": 0.007, "conduction_edge": 0.005, "gap": 0.012}, "small_cells_HSE06_valleys_above_its_own_conduction_edge_eV": {"Γ": [0.0], "U": [2.42, 2.39, 2.42], "K": [3.28], "M": [3.66, 3.71, 3.66]}, "small_cells_r2SCAN_splitting_of_top_two_valence_bands_by_strain_and_its_low_symmetry_eV": 0.085, "small_cells_own_highest_level_above_the_valence_edge_eV": 0.098, "structure_before_relaxing": {"cell_A": [[6.364, 0.0, 0.0], [-3.182, 5.511, 0.0], [0.0, 0.0, 10.697]], "symbols": ["In", "N", "Ga", "N", "Ga", "N", "Ga", "N", "Ga", "N", "Ga", "N", "Ga", "N", "Ga", "N", "In", "N", "Ga", "N", "Ga", "N", "Ga", "N", "Ga", "N", "In", "N", "Ga", "N", "Ga", "N"], "positions_A": [[0.0, 1.837, 1.337], [0.0, 1.837, 3.343], [1.591, 0.919, 4.011], [1.591, 0.919, 0.669], [0.0, 1.837, 6.686], [0.0, 1.837, 8.691], [1.591, 0.919, 9.36], [1.591, 0.919, 6.017], [-1.591, 4.593, 1.337], [-1.591, 4.593, 3.343], [0.0, 3.674, 4.011], [0.0, 3.674, 0.669], [-1.591, 4.593, 6.686], [-1.591, 4.593, 8.691], [0.0, 3.674, 9.36], [0.0, 3.674, 6.017], [3.182, 1.837, 1.337], [3.182, 1.837, 3.343], [4.773, 0.919, 4.011], [4.773, 0.919, 0.669], [3.182, 1.837, 6.686], [3.182, 1.837, 8.691], [4.773, 0.919, 9.36], [4.773, 0.919, 6.017], [1.591, 4.593, 1.337], [1.591, 4.593, 3.343], [3.182, 3.674, 4.011], [3.182, 3.674, 0.669], [1.591, 4.593, 6.686], [1.591, 4.593, 8.691], [3.182, 3.674, 9.36], [3.182, 3.674, 6.017]]}, "structure_after_relaxing": {"cell_A": [[6.364, 0.0, 0.0], [-3.182, 5.511, 0.0], [0.0, 0.0, 10.703]], "symbols": ["In", "N", "Ga", "N", "Ga", "N", "Ga", "N", "Ga", "N", "Ga", "N", "Ga", "N", "Ga", "N", "In", "N", "Ga", "N", "Ga", "N", "Ga", "N", "Ga", "N", "In", "N", "Ga", "N", "Ga", "N"], "positions_A": [[0.0, 1.831, 1.398], [0.0, 1.836, 3.53], [1.601, 0.894, 4.103], [1.576, 0.82, 0.508], [0.0, 1.843, 6.684], [0.0, 1.848, 8.648], [1.583, 0.909, 9.303], [1.594, 0.901, 6.061], [-1.578, 4.608, 1.277], [-1.497, 4.659, 3.253], [-0.0, 3.713, 4.037], [0.0, 3.76, 0.583], [-1.575, 4.587, 6.746], [-1.583, 4.582, 8.679], [-0.0, 3.677, 9.344], [-0.0, 3.688, 6.012], [3.182, 1.819, 1.348], [3.182, 1.734, 3.46], [4.763, 0.894, 4.103], [4.788, 0.82, 0.508], [3.182, 1.821, 6.741], [3.182, 1.839, 8.692], [4.781, 0.909, 9.303], [4.77, 0.901, 6.061], [1.578, 4.608, 1.277], [1.497, 4.659, 3.253], [3.182, 3.716, 4.077], [3.182, 3.776, 0.601], [1.575, 4.587, 6.746], [1.583, 4.582, 8.679], [3.182, 3.687, 9.339], [3.182, 3.674, 6.189]]}}, "superlattice_before_relaxing": {"cell_A": [[6.364, 0.0, 0.0], [-3.182, 5.511, 0.0], [0.0, 0.0, 30.926]], "symbols": ["Al", "N", "Al", "N", "Al", "N", "Al", "N", "Al", "N", "Al", "N", "Al", "N", "Ga", "N", "Ga", "N", "Al", "N", "Al", "N", "Al", "N", "Ga", "N", "Al", "N", "Al", "N", "Al", "N", "Al", "N", "Al", "N", "Al", "N", "Al", "N", "Ga", "N", "Al", "N", "Ga", "N", "Al", "N", "In", "N", "Ga", "N", "Ga", "N", "Ga", "N", "Ga", "N", "Ga", "N", "Ga", "N", "Ga", "N", "In", "N", "Ga", "N", "Ga", "N", "Ga", "N", "Ga", "N", "In", "N", "Ga", "N", "Ga", "N", "In", "N", "Ga", "N", "Ga", "N", "Ga", "N", "In", "N", "Ga", "N", "Ga", "N", "In", "N"], "positions_A": [[0.001, 1.831, 1.225], [-0.001, 1.833, 3.133], [1.588, 0.917, 3.703], [1.556, 0.898, 0.632], [0.002, 1.836, 6.159], [0.003, 1.798, 8.053], [1.588, 0.917, 8.637], [1.591, 0.918, 5.602], [-1.595, 4.597, 1.225], [-1.595, 4.594, 3.133], [-0.005, 3.671, 3.698], [-0.034, 3.655, 0.688], [-1.592, 4.595, 6.159], [-1.624, 4.615, 8.053], [-0.003, 3.673, 8.639], [-0.003, 3.672, 5.603], [3.183, 1.838, 1.214], [3.183, 1.838, 3.181], [4.776, 0.922, 3.715], [4.809, 0.94, 0.608], [3.18, 1.836, 6.167], [3.178, 1.835, 8.076], [4.775, 0.92, 8.623], [4.773, 0.922, 5.612], [1.598, 4.597, 1.225], [1.594, 4.595, 3.19], [3.187, 3.675, 3.715], [3.218, 3.695, 0.608], [1.591, 4.593, 6.155], [1.622, 4.611, 8.055], [3.184, 3.675, 8.623], [3.185, 3.672, 5.612], [0.001, 1.831, 11.139], [-0.001, 1.833, 13.048], [1.588, 0.917, 13.618], [1.556, 0.898, 10.546], [-1.595, 4.597, 11.139], [-1.595, 4.594, 13.048], [-0.005, 3.671, 13.612], [-0.034, 3.655, 10.603], [3.183, 1.838, 11.128], [3.183, 1.838, 13.095], [4.776, 0.922, 13.629], [4.809, 0.94, 10.523], [1.598, 4.597, 11.14], [1.594, 4.595, 13.105], [3.187, 3.675, 13.629], [3.218, 3.695, 10.523], [0.0, 1.831, 16.27], [0.0, 1.836, 18.402], [1.601, 0.894, 18.975], [1.576, 0.82, 15.38], [0.0, 1.843, 21.556], [0.0, 1.848, 23.52], [1.583, 0.909, 24.175], [1.594, 0.901, 20.933], [-1.578, 4.608, 16.149], [-1.497, 4.659, 18.125], [-0.0, 3.713, 18.909], [0.0, 3.76, 15.455], [-1.575, 4.587, 21.618], [-1.583, 4.582, 23.55], [-0.0, 3.677, 24.216], [0.0, 3.688, 20.884], [3.182, 1.819, 16.219], [3.182, 1.734, 18.331], [4.763, 0.894, 18.975], [4.788, 0.82, 15.38], [3.182, 1.821, 21.612], [3.182, 1.839, 23.564], [4.781, 0.909, 24.175], [4.77, 0.901, 20.933], [1.578, 4.608, 16.149], [1.497, 4.659, 18.125], [3.182, 3.716, 18.949], [3.182, 3.776, 15.473], [1.575, 4.587, 21.618], [1.583, 4.582, 23.55], [3.182, 3.687, 24.211], [3.182, 3.674, 21.061], [0.0, 1.831, 26.972], [0.0, 1.836, 29.105], [1.601, 0.894, 29.678], [1.576, 0.82, 26.082], [-1.578, 4.608, 26.851], [-1.497, 4.659, 28.828], [-0.0, 3.713, 29.612], [0.0, 3.76, 26.158], [3.182, 1.819, 26.922], [3.182, 1.734, 29.034], [4.763, 0.894, 29.678], [4.788, 0.82, 26.082], [1.578, 4.608, 26.851], [1.497, 4.659, 28.828], [3.182, 3.716, 29.652], [3.182, 3.776, 26.176]]}, "superlattice_after_relaxing": {"cell_A": [[6.364, 0.0, 0.0], [-3.182, 5.511, 0.0], [0.0, 0.0, 30.926]], "symbols": ["Al", "N", "Al", "N", "Al", "N", "Al", "N", "Al", "N", "Al", "N", "Al", "N", "Ga", "N", "Ga", "N", "Al", "N", "Al", "N", "Al", "N", "Ga", "N", "Al", "N", "Al", "N", "Al", "N", "Al", "N", "Al", "N", "Al", "N", "Al", "N", "Ga", "N", "Al", "N", "Ga", "N", "Al", "N", "In", "N", "Ga", "N", "Ga", "N", "Ga", "N", "Ga", "N", "Ga", "N", "Ga", "N", "Ga", "N", "In", "N", "Ga", "N", "Ga", "N", "Ga", "N", "Ga", "N", "In", "N", "Ga", "N", "Ga", "N", "In", "N", "Ga", "N", "Ga", "N", "Ga", "N", "In", "N", "Ga", "N", "Ga", "N", "In", "N"], "positions_A": [[0.0, 1.838, 1.221], [0.002, 1.841, 3.125], [1.589, 0.919, 3.73], [1.555, 0.879, 0.661], [0.005, 1.834, 6.183], [0.006, 1.796, 8.053], [1.593, 0.919, 8.642], [1.59, 0.921, 5.607], [-1.577, 4.594, 1.285], [-1.575, 4.595, 3.166], [-0.001, 3.667, 3.744], [-0.04, 3.666, 0.627], [-1.591, 4.597, 6.172], [-1.622, 4.618, 8.046], [0.0, 3.674, 8.64], [0.0, 3.669, 5.621], [3.181, 1.815, 1.263], [3.186, 1.828, 3.206], [4.782, 0.924, 3.742], [4.806, 0.92, 0.638], [3.183, 1.837, 6.178], [3.182, 1.836, 8.067], [4.777, 0.921, 8.632], [4.78, 0.924, 5.617], [1.572, 4.592, 1.284], [1.585, 4.595, 3.221], [3.192, 3.674, 3.729], [3.217, 3.697, 0.778], [1.597, 4.594, 6.171], [1.627, 4.614, 8.05], [3.187, 3.676, 8.623], [3.188, 3.673, 5.61], [0.004, 1.837, 11.131], [0.002, 1.845, 13.02], [1.584, 0.905, 13.578], [1.56, 0.901, 10.533], [-1.594, 4.595, 11.123], [-1.594, 4.588, 13.005], [-0.004, 3.685, 13.595], [-0.032, 3.656, 10.578], [3.186, 1.847, 11.134], [3.185, 1.851, 13.085], [4.784, 0.912, 13.589], [4.81, 0.943, 10.513], [1.603, 4.593, 11.127], [1.597, 4.588, 13.062], [3.19, 3.698, 13.629], [3.222, 3.695, 10.499], [0.003, 1.84, 16.29], [-0.0, 1.836, 18.428], [1.6, 0.894, 18.985], [1.577, 0.818, 15.424], [-0.003, 1.842, 21.551], [-0.003, 1.847, 23.518], [1.58, 0.907, 24.147], [1.592, 0.9, 20.948], [-1.574, 4.611, 16.186], [-1.495, 4.657, 18.163], [-0.001, 3.71, 18.924], [-0.003, 3.767, 15.482], [-1.578, 4.586, 21.61], [-1.586, 4.581, 23.546], [-0.003, 3.677, 24.188], [-0.002, 3.686, 20.901], [3.18, 1.822, 16.248], [3.181, 1.733, 18.362], [4.762, 0.893, 18.983], [4.788, 0.823, 15.433], [3.18, 1.82, 21.605], [3.18, 1.838, 23.562], [4.778, 0.907, 24.15], [4.768, 0.9, 20.946], [1.575, 4.61, 16.18], [1.493, 4.656, 18.16], [3.18, 3.715, 18.957], [3.185, 3.782, 15.524], [1.574, 4.586, 21.61], [1.58, 4.581, 23.547], [3.179, 3.686, 24.185], [3.18, 3.673, 21.073], [-0.002, 1.834, 26.921], [-0.0, 1.838, 29.056], [1.594, 0.89, 29.618], [1.574, 0.818, 26.058], [-1.58, 4.608, 26.81], [-1.496, 4.658, 28.787], [-0.008, 3.71, 29.564], [-0.003, 3.763, 26.133], [3.177, 1.819, 26.876], [3.176, 1.731, 28.998], [4.764, 0.894, 29.608], [4.784, 0.818, 26.063], [1.573, 4.607, 26.813], [1.488, 4.655, 28.796], [3.181, 3.716, 29.581], [3.178, 3.778, 26.158]]}, "run_times": ["r²SCAN+rVV10 relaxation of the 32-atom cell in our DFT code (32 atoms): 26 s on 16 vCPUs (AMD EPYC).", "HSE06 levels of the 32-atom cell in our DFT code (32 atoms): 38 s on 16 vCPUs (AMD EPYC).", "r²SCAN+rVV10 relaxation of a random cell of 256 atoms in our DFT code, 6 runs (256 atoms): 182 to 248 s each on 32 vCPUs (AMD EPYC, Intel Xeon).", "HSE06 levels of a random cell of 256 atoms in our DFT code, 6 runs (256 atoms): 16 to 20 s each on one H200."]}